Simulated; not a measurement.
{"what": "The passage of one Ru atom through monolayer 1T-TiS₂ with one S vacancy in the upper face.", "series": ["Metals through monolayer 1T-TiS₂ with one S vacancy in the upper face (the metal changes)", "Ru through openings in monolayer 1T-TiS₂ (the opening changes)", "Ru through sheets with one chalcogen vacancy in the upper face (the sheet changes)"], "method": "Plane-wave PAW DFT in our DFT code, with a smooth cutoff about 450 eV, Gaussian smearing of 0.05 eV, a dipole correction and a search for lower electronic states at each minimum and top. Structures, and every value that names no other method, are from r²SCAN+rVV10 on a shifted 2×2 k-mesh, at its own lattice constant. The values of HSE06+rVV10, rev-vdW-DF2, RPBE are single points at those structures, and not their own minima or saddles. HSE06's rVV10 has our DFT code's own fitted damping. RPBE has no dispersion. Each value under energies includes the change that r²SCAN+rVV10 gave on a shifted 4×4 k-mesh. The periodic cell is neutral, with one guest, and the sheet free-standing, with no substrate, metal film or field. Energies are static, with no zero-point or thermal terms, and with collinear spin and no spin–orbit coupling.", "search": "The learned potential PET-MAD-S 1.6 proposed the structures: it dropped the atom on up to ten spots of each face (or of one, where they're alike) and put it at 16 random places in the sheet, all within 2.6 Å of the defect's middle, and relaxed 14 ways through, of which 3 had their minima relaxed in DFT. The minima and tops given here were then relaxed in r²SCAN+rVV10, with every atom free and the cell fixed, the tops by a climbing elastic band. The atom was also dropped into the widest channel in r²SCAN+rVV10 itself. The path is the lowest over all those hops, which may be joined through copies by symmetry. Hops that looked far lower than the highest weren't climbed. No path was tried on which the atom stays behind in place of one of the sheet's, so a lower route may exist. The landings and the path were chosen on the coarser k-mesh. In choosing the deepest minimum, one more within 0.15 eV of the lowest was also compared on the finer one.", "lab_check": "The barriers are unchecked, as we found no measured one for a metal's passage through a known opening. Against related measurements, mostly on supported sheets or bulk crystals, r²SCAN+rVV10 missed two of our marks. Taking a top under the free atom's energy plus 0.3 eV as passable, it gave 4 of 5 reported outcomes (3 of them inferred with DFT's help), but not the only one that was blocked, Au at bilayer silica. For K on graphene it gave a binding 46% (0.46 eV) stronger, and a height just over 7% lower, than those on graphite, against marks of 25% and 7%. It met our marks on 6 bond lengths in graphene's holes (1.2% off on average; 4 are EXAFS fits of N-doped carbon powders) and on adatoms' sites and magnetism (5 of 6 right, but not Co's site).", "known_errors": "The search can miss a lower path or minimum. A second one, with other random starts and twice the effort, moved 5 of 58 random cases' barriers by over 0.1 eV: one down by 0.4 eV (53%), and four up by 8 to 14%. Another learned potential led DFT to a barrier over 0.1 eV lower in 2 of 27 (by 4 to 5%), and to such a deeper minimum in 1 of 28 (by 7% of its binding). Cells about twice as large moved 10 barriers by 0.05 eV on average (1.5% of their mean, but 45% of the smallest), and their binding energies by up to 7%, though the cases that depend most on the k-mesh weren't among them. In 4 cases VASP, on the same structures, differed by up to 0.02 eV in the barrier (at most 8%) and up to 0.13 eV in the binding energy (29% of that one).", "definitions": "A minimum counts if the guest has pulled none of the sheet's atoms from its place and lies within 3.4 Å of the defect's axis, or else only where no other was found. A landing is the lowest such one that an atom dropped from that side relaxed into, which can lie within the sheet, or at which the proposed paths stopped at over 1.9 Å from the middle on that side, if the way from there has the same top. A barrier is the path's top over that landing, so it leaves out the energy to get away again afterwards. The binding energy is the free atom's and the empty sheet's, less that of the deepest minimum that counts, which needn't lie on the path. A height is over the sheet's middle plane, as that lies about the atom. The solid metal is hcp Ru.", "empty_sheet": {"cell": "Ti16S31", "unstrained_lattice_constant_A": 3.411, "faces_are_alike": false, "widest_straight_channel_radius_to_the_nuclei_A": 1.9, "cell_moment_muB": {"r²SCAN+rVV10": 1.98, "HSE06+rVV10": 2.0, "rev-vdW-DF2": 1.12, "RPBE": 1.4}, "work_function_of_the_upper_face_eV": 5.68, "about": "This is the lowest form that was found from starts near the plain cut. One whose atoms have hopped to other sites could be lower.", "largest_move_as_the_opening_relaxed_A": 0.4}, "free_atom_moment_muB": {"r²SCAN+rVV10": 4.0, "HSE06+rVV10": 4.0, "rev-vdW-DF2": 4.0, "RPBE": 4.0}, "energies": {"barrier_from_above_eV": {"r²SCAN+rVV10": 1.16, "HSE06+rVV10": 1.13, "rev-vdW-DF2": 0.9, "RPBE": 1.11}, "barrier_from_below_eV": {"r²SCAN+rVV10": 1.56, "HSE06+rVV10": 1.24, "rev-vdW-DF2": 1.42, "RPBE": 1.52}, "binding_energy_eV": {"r²SCAN+rVV10": 4.93, "HSE06+rVV10": 4.52, "rev-vdW-DF2": 5.58, "RPBE": 4.46}, "top_over_the_free_atom_eV": {"r²SCAN+rVV10": -3.31, "HSE06+rVV10": -2.83, "rev-vdW-DF2": -4.14, "RPBE": -2.92}, "top_over_the_deepest_minimum_eV": {"r²SCAN+rVV10": 1.62, "HSE06+rVV10": 1.69, "rev-vdW-DF2": 1.44, "RPBE": 1.54}, "deepest_minimum_over_the_solid_metal_eV": {"r²SCAN+rVV10": 1.74}, "top_over_the_solid_metal_eV": {"r²SCAN+rVV10": 3.36}, "deepest_minimum_over_an_adatom_on_the_perfect_sheet_eV": {"r²SCAN+rVV10": 0.03, "HSE06+rVV10": -0.01, "rev-vdW-DF2": -0.16, "RPBE": -0.06}, "top_over_an_adatom_on_the_perfect_sheet_eV": {"r²SCAN+rVV10": 1.64, "HSE06+rVV10": 1.68, "rev-vdW-DF2": 1.28, "RPBE": 1.49}}, "agreement": {"barrier_from_above": "The 4 functionals span 0.26 eV (22% of r²SCAN+rVV10's value), and agree on the sign.", "binding_energy": "The 4 functionals span 1.12 eV (23% of r²SCAN+rVV10's value), and agree on the sign.", "top_over_the_free_atom": "The 4 functionals span 1.31 eV (40% of r²SCAN+rVV10's value), and agree on the sign."}, "rates": {"about": "log₁₀ of the passages a second of an atom at the upper landing, by Arrhenius's law with an assumed, and not calculated, attempt frequency of 10¹³ per second. It leaves out getting away on the far side, and the atom's leaving by easier ways.", "at_100_C": {"r²SCAN+rVV10": -2.7, "HSE06+rVV10": -2.3, "rev-vdW-DF2": 0.8, "RPBE": -2.0, "spread_in_decades": 3.5}, "at_400_C": {"r²SCAN+rVV10": 4.3, "HSE06+rVV10": 4.5, "rev-vdW-DF2": 6.3, "RPBE": 4.7, "spread_in_decades": 1.9}}, "landing_from_above": {"height_A": 1.63, "nearest_neighbours_A": {"Ti": [2.2, 3.04, 3.2], "S": [2.27, 2.4, 2.45]}, "guest_hirshfeld_moment_muB": 0.5, "guest_bader_charge_e": 0.07, "sheet_bonds_opened": ["S–Ti from 2.36 to 3.31 Å", "S–Ti from 2.46 to 3.35 Å"], "largest_move_of_a_sheet_atom_A": 0.75, "cell_moment_muB": {"r²SCAN+rVV10": 2.0, "HSE06+rVV10": 2.0, "rev-vdW-DF2": 1.89, "RPBE": 1.97}, "work_function_of_the_upper_face_eV": 5.58}, "landing_from_below": {"height_A": -1.66, "nearest_neighbours_A": {"S": [2.21, 2.21, 2.22], "Ti": [2.64, 2.67, 2.67]}, "guest_hirshfeld_moment_muB": 0.44, "guest_bader_charge_e": -0.02, "largest_move_of_a_sheet_atom_A": 0.37, "cell_moment_muB": {"r²SCAN+rVV10": 0.06, "HSE06+rVV10": 0.0, "rev-vdW-DF2": 0.05, "RPBE": 0.21}, "work_function_of_the_upper_face_eV": 5.69}, "deepest_minimum": {"height_A": 0.98, "nearest_neighbours_A": {"S": [2.26, 2.27, 2.32, 2.54], "Ti": [2.31, 2.74, 2.86]}, "guest_hirshfeld_moment_muB": 0.02, "guest_bader_charge_e": 0.23, "sheet_bonds_opened": ["S–Ti from 2.36 to 3.86 Å", "S–Ti from 2.42 to 4.09 Å"], "largest_move_of_a_sheet_atom_A": 3.08, "cell_moment_muB": {"r²SCAN+rVV10": 2.0, "HSE06+rVV10": 2.0, "rev-vdW-DF2": 1.72, "RPBE": 1.93}, "work_function_of_the_upper_face_eV": 5.56}, "top_of_the_path": {"height_A": -0.05, "nearest_neighbours_A": {"S": [2.3, 2.35, 2.5, 2.56], "Ti": [2.43, 2.44, 2.83, 3.2]}, "guest_hirshfeld_moment_muB": 0.02, "guest_bader_charge_e": 0.11, "sheet_bonds_opened": ["S–Ti from 2.39 to 3.62 Å", "S–Ti from 2.47 to 3.01 Å"], "largest_move_of_a_sheet_atom_A": 0.79, "cell_moment_muB": {"r²SCAN+rVV10": 1.95, "HSE06+rVV10": 2.0, "rev-vdW-DF2": 1.19, "RPBE": 1.41}, "work_function_of_the_upper_face_eV": 5.6, "energy_of_bending_the_sheet_alone_eV": 2.39}, "lower_minimum_with_an_atom_of_the_sheet_out_of_its_place": {"under_the_deepest_that_counts_eV": 0.05, "height_A": 2.01, "from_the_axis_A": 1.85, "nearest_neighbours_A": {"S": [2.23, 2.23, 2.24], "Ti": [2.75, 2.78, 2.79]}, "sheet_bonds_opened": ["S–Ti from 2.47 to 5.56 Å", "S–Ti from 2.42 to 4.37 Å"], "sheet_bonds_made": ["S–Ti from 4.35 to 2.47 Å", "S–Ti from 5.67 to 2.50 Å"]}, "path": {"about": "From above to below, in r²SCAN+rVV10, without the finer mesh. Energies count from the landing from above, and the images' include the smearing's entropy.", "steps": [{"minimum_eV": 0.0, "height_A": 1.63, "nearest_neighbours_A": {"Ti": [2.2, 3.04, 3.2], "S": [2.27, 2.4, 2.45]}}, {"hop": "climbed", "top_eV": 0.32, "images_height_A": [1.63, 1.43, 1.26, 1.13, 1.12], "images_eV": [-0.01, 0.33, 0.13, -0.08, -0.11], "images_cell_moment_muB": [2.0, 0.0, 0.0, 0.0, 0.0]}, {"minimum_eV": -0.08, "height_A": 1.12, "nearest_neighbours_A": {"S": [2.29, 2.37, 2.48, 2.69], "Ti": [2.47, 2.7, 3.04]}}, {"hop": "climbed", "top_eV": 1.16, "images_height_A": [1.12, 0.75, 0.61, 0.82, 0.64, -0.05, -0.72, -1.27, -1.66], "images_eV": [-0.08, 0.54, 0.74, 0.51, 0.65, 1.15, 0.91, -0.08, -0.42], "images_cell_moment_muB": [2.0, 0.9, 0.0, 0.0, 0.1, 1.9, 2.0, 2.0, 0.1], "its_dips_relaxed": [{"minimum_eV": -0.12, "height_A": 1.1, "nearest_neighbours_A": {"S": [2.29, 2.37, 2.48], "Ti": [2.44, 2.72, 3.04]}}]}, {"minimum_eV": -0.42, "height_A": -1.66, "nearest_neighbours_A": {"S": [2.21, 2.21, 2.22], "Ti": [2.64, 2.67, 2.67]}}], "crosses_this_far_from_the_axis_A": 0.6, "higher_paths_tops_eV": [1.2, 1.21]}, "structures": {"about": "Cartesian positions in Å, from r²SCAN+rVV10, of the guest and of 24 of the sheet's atoms about its way.", "cell": [[13.645, 0.0, 0.0], [-6.822, 11.817, 0.0], [0.0, 0.0, 17.0]], "empty": ["Ti -1.99 1.11 -0.25", "S -1.68 -0.97 -1.39", "Ti -3.43 4.00 0.07", "S -1.72 2.87 1.35", "S -3.55 2.06 -1.51", "Ti -0.02 -2.27 -0.25", "S 1.62 -2.92 1.35", "S 0.01 -4.10 -1.51", "Ti 2.00 1.15 -0.21", "S 3.35 0.04 1.37", "S 1.65 -0.95 -1.35", "Ti 0.01 3.92 -0.02", "S 1.71 2.89 1.37", "S 0.00 1.90 -1.35", "S -1.72 4.93 -1.38", "Ti 3.41 -1.94 -0.01", "S 3.56 2.05 -1.51", "Ti -5.21 0.97 0.05", "S -3.34 0.03 1.36", "S -5.14 -0.99 -1.39", "Ti -1.76 -4.99 0.05", "Ti -3.42 -1.97 0.00", "S -1.64 -2.91 1.36", "S -3.42 -3.96 -1.38"], "landing_from_above": ["Ru -1.52 0.20 1.36", "Ti -1.65 0.93 -0.71", "S -1.79 -1.18 -1.76", "Ti -3.39 3.86 0.08", "S -1.63 2.64 1.26", "S -3.62 2.01 -1.47", "Ti -0.01 -2.06 -0.32", "S 1.62 -2.88 1.30", "S -0.03 -4.05 -1.43", "Ti 1.94 1.14 -0.27", "S 3.29 0.01 1.35", "S 1.71 -0.95 -1.47", "Ti 0.05 3.97 -0.01", "S 1.67 2.84 1.37", "S 0.18 2.03 -1.62", "S -1.72 4.90 -1.34", "Ti 3.39 -1.96 -0.04", "S 3.57 2.05 -1.48", "Ti -5.17 0.95 0.03", "S -3.76 -0.05 1.64", "S -5.16 -0.96 -1.36", "Ti -1.73 -5.14 -0.05", "Ti -3.39 -1.80 0.03", "S -1.50 -2.19 1.51", "S -3.40 -3.91 -1.26"], "landing_from_below": ["Ru -0.01 0.00 -1.81", "Ti -1.89 1.09 -0.31", "S -1.90 -1.10 -1.57", "Ti -3.41 4.00 0.06", "S -1.70 2.83 1.32", "S -3.54 2.05 -1.52", "Ti 0.00 -2.19 -0.29", "S 1.60 -2.88 1.33", "S 0.00 -4.09 -1.51", "Ti 1.89 1.10 -0.29", "S 3.30 0.05 1.33", "S 1.90 -1.10 -1.57", "Ti 0.00 3.95 0.00", "S 1.70 2.83 1.33", "S 0.00 2.20 -1.57", "S -1.74 4.98 -1.35", "Ti 3.42 -1.97 -0.01", "S 3.54 2.04 -1.51", "Ti -5.17 0.95 0.06", "S -3.30 0.06 1.32", "S -5.18 -0.98 -1.35", "Ti -1.75 -4.96 0.07", "Ti -3.42 -1.98 0.00", "S -1.61 -2.89 1.33", "S -3.44 -4.00 -1.35"], "deepest_minimum": ["Ru -0.77 -1.65 0.84", "Ti -1.98 0.91 0.42", "S -1.67 -0.87 -1.14", "Ti -3.39 3.90 0.01", "S -1.70 3.07 1.46", "S -3.32 1.92 -1.29", "Ti 0.44 -2.24 -1.03", "S 1.50 -2.80 0.97", "S -0.10 -4.29 -1.83", "Ti 2.04 0.96 -0.01", "S 3.53 -0.02 1.34", "S 1.89 -0.63 -1.79", "Ti -0.05 4.30 0.19", "S 1.66 2.97 1.24", "S 0.12 0.38 1.33", "S -1.66 4.90 -1.40", "Ti 3.56 -1.92 -0.26", "S 3.46 2.07 -1.49", "Ti -5.21 1.03 0.03", "S -3.61 0.00 1.67", "S -5.05 -0.93 -1.37", "Ti -1.69 -4.82 -0.05", "Ti -3.41 -2.01 0.19", "S -2.07 -3.28 1.71", "S -3.41 -3.82 -1.41"], "top_of_the_path": ["Ru -0.62 -0.13 -0.21", "Ti -2.04 1.85 -0.37", "S -1.60 -1.44 -1.82", "Ti -3.59 4.19 0.07", "S -1.78 3.14 1.45", "S -3.78 2.27 -1.71", "Ti 0.01 -2.48 -0.17", "S 1.63 -2.98 1.44", "S -0.02 -4.31 -1.50", "Ti 1.92 1.09 -0.03", "S 3.35 0.00 1.48", "S 1.55 -0.95 -1.28", "Ti 0.06 4.12 0.13", "S 1.65 2.88 1.49", "S 0.04 1.98 -1.35", "S -1.72 4.96 -1.33", "Ti 3.41 -2.02 0.08", "S 3.48 1.98 -1.37", "Ti -5.21 1.07 -0.19", "S -2.64 0.04 0.98", "S -5.06 -0.97 -1.44", "Ti -1.74 -5.07 0.04", "Ti -3.20 -2.03 -0.24", "S -1.71 -3.08 1.35", "S -3.39 -4.10 -1.47"]}, "run_times": ["relaxation with r²SCAN+rVV10 in our DFT code (3 atoms): 6 s on 8 vCPUs (AMD EPYC).", "starting structures, relaxed by the learned potential PET-MAD-S 1.6 (47 atoms): 35 s on 4 vCPUs (AMD EPYC).", "r²SCAN+rVV10 relaxations in our DFT code, with searches for lower electronic states, 34 runs (47 to 48 atoms): 149 to 657 s each on 16 vCPUs (AMD EPYC).", "a search for resting places and paths, by the learned potential PET-MAD-S 1.6 (48 atoms): 1,165 s on 8 vCPUs (Intel Xeon).", "r²SCAN+rVV10 climbing elastic band in our DFT code, with a search for lower electronic states at its top, 6 runs (48 atoms): 1,356 to 4,617 s each on 16 vCPUs (AMD EPYC).", "single points in our DFT code, with searches for lower electronic states, by r²SCAN+rVV10, rev-vdW-DF2, RPBE, 7 runs (1 to 48 atoms): 30 to 793 s each on 16 vCPUs (AMD EPYC).", "HSE06+rVV10 single point in our DFT code, started from r²SCAN+rVV10's, with searches for lower electronic states, 6 runs (1 to 48 atoms): 26 to 96 s each on one H200.", "single points in our DFT code, with searches for lower electronic states, by r²SCAN+rVV10 (47 atoms): 230 s on 16 vCPUs (AMD EPYC).", "r²SCAN+rVV10 relaxation of the solid metal in our DFT code (2 atoms): 10 s on 8 vCPUs (AMD EPYC)."]}